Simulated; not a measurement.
{"formula": "Mn2CoB2", "space_group": "Cmmm", "property": "Bader charges", "method": {"name": "r²SCAN, with Bader's analysis of the density", "program": "our DFT code", "known_error": "In our tests on over 100 crystals, our DFT code's and VASP's mean charges of an element differed by 0.01 e in the median, and by about 0.3 e at most, in perchlorates, where our DFT code's match a calculation with all the electrons."}, "notes": ["A Bader charge is not an oxidation state: in a salt it's usually smaller, and in an alloy it also counts how the atoms share the space.", "Our own script averages the atoms' charges, and gives any maximum of the density on a bond between two like atoms of a non-metal or metalloid to those atoms.", "Electrons between the atoms, as in an electride, count as an atom's unless the density has a maximum there.", "The remaining notes are on the crystal's structure and ground state.", "r²SCAN puts the magnetic metals Cr, Fe and Co too low in energy beside many of their compounds, so one that has been made can seem unstable, most of all where that element is among its competing phases.", "r²SCAN can give a metal moments that are too large, or that the real one lacks, and can choose the wrong order."], "structure": {"cell": {"a": 2.936, "b": 10.556, "c": 2.962}, "sites": [["Mn", "4i", 0, 0.1372, 0], ["Co", "2c", 0.5, 0, 0.5], ["B", "4j", 0, 0.2957, 0.5]], "relaxed_in": "r²SCAN", "starting_structure": "a calculated one from the Open Quantum Materials Database"}, "values": {"mean_charges_e": {"Mn": 0.76, "Co": -0.17, "B": -0.67}, "mean_basin_volumes_Å3": {"Mn": 9.2, "Co": 11.8, "B": 7.8}}, "ground_state": {"method": "r²SCAN", "program": "our DFT code", "energy_above_hull_meV_per_atom": 39, "magnetic_order": "ferromagnetic"}, "run_times": {"this_property": ["Our DFT code, r²SCAN single point with Bader charges (5 atoms, 1,944 k-points, spin-polarised): 70 s on 4 vCPUs (AMD EPYC)."]}}